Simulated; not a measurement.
{"formula": "Ba4FeTi2O10", "space_group": "Cmce", "property": "Bader charges", "method": {"name": "r²SCAN+U (U = 2.5 eV on Fe and 1.4 eV on Ti), with Bader's analysis of the density", "program": "our DFT code", "known_error": "In our tests on over 100 crystals, our DFT code's and VASP's mean charges of an element differed by 0.01 e in the median, and by about 0.3 e at most, in perchlorates, where our DFT code's match a calculation with all the electrons."}, "notes": ["Sites are numbered by element in the order of the structure's list, and are given only where an element's atoms differ by 0.05 e or more.", "A Bader charge is not an oxidation state: in a salt it's usually smaller, and in an alloy it also counts how the atoms share the space.", "Our own script averages the atoms' charges, and gives any maximum of the density on a bond between two like atoms of a non-metal or metalloid to those atoms.", "The remaining notes are on the crystal's structure and ground state.", "In our tests on oxides, the gap in r²SCAN with a U missed measured ones by 0.5 eV on average, and was about as often too wide as too narrow.", "r²SCAN+U can choose the wrong magnetic order, or give one to a crystal that really has none."], "caution": "The crystal's structure or ground state is in some doubt; see the notes after the results.", "structure": {"cell": {"a": 5.778, "b": 13.341, "c": 12.882}, "sites": [["Ba", "8f", 0, 0.034, 0.362], ["Ba", "8f", 0, 0.2379, 0.1013], ["Fe", "4a", 0, 0, 0], ["Ti", "8f", 0, 0.1318, 0.8476], ["O", "8e", 0.25, 0.3815, 0.25], ["O", "8f", 0, 0.036, 0.1402], ["O", "8f", 0, 0.2336, 0.3577], ["O", "16g", 0.221, 0.1026, 0.9651]], "relaxed_in": "r²SCAN+U (U = 2.5 eV on Fe and 1.4 eV on Ti)", "starting_structure": "a guess, made by putting other elements into another crystal's structure, and relaxing or resizing it with learned potentials"}, "values": {"mean_charges_e": {"Ba": 1.6, "Fe": 1.75, "Ti": 2.31, "O": -1.28}, "charges_of_unlike_sites_e": {"O1": -1.32, "O2": -1.27, "O3": -1.28, "O4": -1.26}, "mean_basin_volumes_Å3": {"Ba": 23.0, "Fe": 6.7, "Ti": 6.8, "O": 13.6}}, "ground_state": {"method": "r²SCAN+U", "program": "our DFT code", "energy_above_hull_meV_per_atom": 8, "magnetic_order": "ferromagnetic", "kind_of_order_is_decided_in_this_method": false}, "notes_on_the_results": {"notes": ["The remaining notes are on the crystal's structure and ground state.", "The magnetic order is undecided, since the lowest states are too close to rank with confidence.", "The gap depends on the order: in r²SCAN+U and on the same k-points, another state, with opposed spins and no net moment, has a gap that is 0.11 eV wider."]}, "run_times": {"this_property": ["Our DFT code, r²SCAN+U single point with Bader charges (34 atoms, 96 k-points, spin-polarised): 1.9 min on 16 vCPUs (AMD EPYC)."]}}